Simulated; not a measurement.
{"property": "binding of a point defect to a dislocation", "host": "GaSb", "host_structure": "zinc-blende", "dislocation": "30° Shockley partial", "burgers_vector": "1/6⟨112⟩, 2.50 Å long", "line": "⟨110⟩", "glide_plane": "{111}", "core": "Ga core", "form": "glide set, with its core atoms paired along the line", "defect": "C in place of Sb", "series": ["Substitutes for Sb, and its vacancy, at the 30° Shockley partial (Ga core) in GaSb, by defect", "C in place of Sb at the dislocations of GaSb, by dislocation"], "definition": "The defect's energy in the perfect crystal less that at its best place found at the core, each over the same cell without it, so that a positive value means attraction. The defect is defined by the atoms added and removed, and may take any shape. The main value has the Fermi level at the middle of each method's own gap, and on each side the charge that HSE06 makes stable there, among those found. The cores' own bands keep their filling.", "cell": "A periodic cell of 576 atoms, 17.3 Å long along the line, has two straight dislocations of opposite sign, joined by a ribbon of intrinsic stacking fault. Each lies 21 Å from the nearest other, and the cell was strained to cancel its mean stress, except along the line. The two cores are chemically unlike, and can carry opposite charges, which shifts each one's electrostatic potential. One dislocation takes the defect.", "method": "Plane-wave PAW DFT in our DFT code, at 0 K, with no vibrations or spin–orbit coupling. Every run has a cutoff of 330 eV (the middle of its fade, and below the program's default for many elements), with our DFT code's larger frozen core for Sb, and Gaussian smearing of 0.01 eV. r²SCAN relaxed the structures, at its own lattice. The values in HSE06 and a dielectric-dependent r²SCAN hybrid (6.4% exact exchange, which is 1/ε∞ in r²SCAN) are single points on those. Each supercell's energy follows our DFT code's search for lower electronic states, magnetic ones included. The reference is a perfect supercell of 576 atoms with the same length along the line. Forces are under 0.02 eV/Å, at the k-point (¼, ¼, ¼). Charged cells have Kumagai and Oba's correction, with r²SCAN's static permittivity (a mean of 16.8), and the two cells are aligned by the potential at the atoms farthest from the cores. A charge counts only where our own test finds its carriers bound to the defect, and not spread through the cell or along a core. A carrier that only a hybrid's own relaxation would trap is missed.", "search": "At the core the learned potential PET-MAD made 68 relaxations, from unlike sites and from random leaps. At each charge of the main search another learned potential relaxed 48 starts. DFT relaxed 19 structures: the lowest of those and some sites picked for their strain or bonding, and at other charges its own lowest and some with a bond opened. The perfect crystal was searched likewise, with 3 in DFT.", "known_errors": "This kind of calculation missed its small check against measurements. In Si, r²SCAN binds neutral O 44% and neutral B 90% more strongly than measured, and neutral Au 53% more weakly, though measurements average over sites. A weaker check of sites, mostly against images of nitride alloys, passed with 9 of 10: in eight cases in GaN, AlN and diamond (four from one experiment) r²SCAN puts the solute on the observed side of the core, as its size alone would, and in GaN it picks the dislocation that gathers more Al, but not the one that gathers more Mg. Binding energies in other hosts, and the charge levels, are unchecked. In 15 repeats, a cell with 1.8 times the atoms changed r²SCAN's binding by 0.025 eV (3%) on average, and by up to 0.08 eV (20%) for a charged dopant in GaAs. In 5, a longer line changed it by 0.016 eV (1%) on average. In 29 random cases, two searches from different seeds, one twice as wide and neither with exchanges of atoms, gave main values within 0.05 eV in 25. For a vacancy and an interstitial in SiC they differed by 0.6 and 0.7 eV (19 and 66%). In 6 cases the energy at some charge differed by over 0.1 eV, so the other charges and the levels are less sure. On 67 bindings in 14 semiconductors, r²SCAN in VASP differed by 0.024 eV (2%) on average, and at most by 0.18 eV (43%), for Cu in InP. That leaves out five in which VASP ended in another spin state, and those in which it gave no value. In 58 tests of r²SCAN, PBEsol and RPBE on small cells, these settings gave forces within 0.5% of those at 600 eV with the default cores.", "doubts": ["A charged defect's binding here includes the electrostatic potential of a charged line, which depends on the distance to the other core, and in a real crystal on its screening.", "Some of these results are doubtful; see the notes after them."], "charge": {"at_the_core": -1, "in_the_perfect_crystal": -1}, "binding_energy_eV": {"r²SCAN": 0.29, "HSE06": 0.3, "dielectric-dependent r²SCAN hybrid": 0.3}, "agreement": "All find attraction. They span 0.01 eV, or 3% of their mean size.", "by_charge": {"+3": {"r²SCAN at the core": "leaves holes in a band", "r²SCAN in the perfect crystal": "not calculated"}, "+1": {"r²SCAN at the core": "4 Ga at 1.99–2.11 Å, 0.0 μB, but not stable while the clean core is neutral, so the core itself may hold these carriers", "r²SCAN in the perfect crystal": "leaves holes in a band"}, "0": {"r²SCAN at the core": "leaves holes in a band", "r²SCAN in the perfect crystal": "leaves holes in a band"}, "−1": {"r²SCAN at the core": "4 Ga at 2.04–2.06 Å, 0.0 μB", "r²SCAN in the perfect crystal": "4 Ga at 2.07 Å, 0.0 μB", "binding_eV": {"r²SCAN": 0.29, "HSE06": 0.3}}}, "charge_levels": {"about": "Transitions between the charges that count, in eV above the perfect crystal's valence edge, so with no shallow, hydrogen-like ones. HSE06 has only the charges that r²SCAN makes stable in or near its gap, at the core or in the crystal. The core's are given only within the window in which the clean core stays neutral, as judged by the clean array's bands and by opening a bond to trap two carriers.", "r²SCAN": {"crystal's_gap": 0.42, "in_the_perfect_crystal": "none found", "window": [0.09, 0.36], "at_the_core": "none found", "binding_eV_with_the_Fermi_level_at_the_window's_ends": [0.29, 0.29]}, "HSE06": {"crystal's_gap": 0.78, "in_the_perfect_crystal": "none found", "window": [0.1, 0.69], "at_the_core": "none found", "binding_eV_with_the_Fermi_level_at_the_window's_ends": [0.3, 0.3]}}, "by_place": {"about": "r²SCAN's binding at each unlike place that it relaxed, with the charge −1 there and in the perfect crystal. It leaves out 1 where the defect didn't hold that charge or the other dislocation changed, which may be lower.", "columns": ["x from the core's middle (Å)", "y", "the clean site's volume (% over the crystal's)", "nearest atoms", "binding (eV)"], "rows": [[-1.2, 6.6, -2.5, "4 Ga at 2.04–2.06 Å", 0.29], [0.1, 3.2, 0.3, "4 Ga at 2.03–2.07 Å", 0.1], [-2.2, -0.5, 0.4, "4 Ga at 2.05–2.07 Å", 0.03], [9.5, -11.2, 0.1, "4 Ga at 2.07 Å", 0.0, "between the dislocations"], [2.4, -0.5, 1.1, "4 Ga at 2.05–2.07 Å", -0.05], [-0.6, -4.0, 3.8, "4 Ga at 2.05–2.14 Å", -0.63], [2.2, -0.5, 9.8, "4 Ga at 2.07–2.11 Å", -0.66]]}, "structures_in_r²SCAN": {"about": "Of the main states. Atoms are given in Å from the guest, with z along the line, and at the core y normal to {111}. The crystal's nearest neighbours are 2.66 Å apart. A Löwdin charge depends on its basis, and suits only a comparison of the two places.", "clean_core": {"period_ang": 8.67, "in_8.67_ang_of_line": {"rings_of_3_4_5_or_7_atoms": {"5": 3}, "atoms_without_their_four_usual_neighbours": {"Ga bonded to 1 Ga and 3 Sb": 2}}, "shortest_and_longest_bonds_ang": {"Ga–Sb": [2.61, 2.76], "Ga–Ga": [2.51, 2.51]}, "least_and_greatest_bond_angle_deg": [87, 130]}, "at_the_core": {"ang_from_the_core's_middle": 6.7, "side": "the extra half-plane's (compressed)", "clean_site's_Voronoi_volume_percent_over_the_crystal's": -2.5, "clean_site's_neighbours": {"Ga": 4}, "electron's_potential_energy_at_the_clean_site_over_the_far_atoms'_eV": 0.14, "nearest_atoms": "4 Ga at 2.04–2.06 Å", "ang_off_its_site": 0.04, "host_atoms_that_moved_over_0.3_bonds": 0, "Lowdin_charge_e": -0.72, "moment_added_to_the_cell_muB": 0.0, "charge_correction_eV": 0.03, "atoms": ["C 0.00 0.00 0.00", "Ga 0.05 -2.04 0.02", "Ga -0.97 0.64 -1.68", "Ga 1.95 0.64 -0.07", "Ga -0.95 0.64 1.71", "Sb -3.57 -0.10 -1.96", "Sb -1.22 3.32 -2.07", "Sb 2.43 3.32 -0.09", "Sb 3.63 -0.03 1.95", "Sb 1.18 -3.37 -2.07", "Sb -1.21 3.32 2.14", "Sb 1.21 -3.39 2.03", "Sb 0.00 -0.06 4.19", "Sb 0.00 -0.05 -4.19", "Sb -2.28 -3.52 0.19", "Sb -3.56 -0.09 2.23", "Sb 3.61 -0.02 -2.20"]}, "in_the_perfect_crystal": {"nearest_atoms": "4 Ga at 2.07 Å", "ang_off_its_site": 0.0, "host_atoms_that_moved_over_0.3_bonds": 0, "Lowdin_charge_e": -0.71, "moment_added_to_the_cell_muB": 0.0, "charge_correction_eV": 0.03, "atoms": ["C 0.00 0.00 0.00", "Ga 0.00 -2.07 0.00", "Ga 1.95 0.69 0.00", "Ga -0.98 0.69 1.69", "Ga -0.97 0.69 -1.69", "Sb 1.20 -3.41 2.08", "Sb 1.20 -3.41 -2.08", "Sb 3.61 0.01 -2.08", "Sb 3.62 0.01 2.08", "Sb -2.40 -3.41 0.00", "Sb 2.42 3.40 0.00", "Sb -1.21 3.40 2.10", "Sb -3.61 0.01 2.10", "Sb -1.21 3.40 -2.10", "Sb -3.61 0.01 -2.10", "Sb -0.02 0.01 4.19", "Sb -0.02 0.01 -4.19"]}}, "notes_on_the_results": {"doubts": ["Our DFT code warned of gap_may_close in HSE06 and the dielectric-dependent r²SCAN hybrid."]}, "run_times": ["r²SCAN relaxation of the host alone in the dipole's cell, with a search for lower electronic states, in our DFT code (576 atoms): 65 s on one H100.", "a search of a defect's sites and shapes, with the learned potential PET-MAD, 2 runs (576 atoms): 203 to 271 s each on 16 vCPUs (AMD EPYC).", "r²SCAN relaxation of the defect in the dipole's cell, with a search for lower electronic states, in our DFT code, 19 runs (576 atoms): 61 to 175 s each on one H100.", "relaxations with a learned potential, and not DFT, 7 runs (576 atoms): 2 to 9 s each on one shared H100.", "r²SCAN relaxation of the host after the guest has left, in the dipole's cell, with a search for lower electronic states, in our DFT code, 2 runs (576 atoms): 69 to 89 s each on one H100.", "HSE06 single point of the defect in the dipole's cell, with a search for lower electronic states, in our DFT code, 2 runs (576 atoms): 142 to 145 s each on one H100.", "HSE06 single point of the host alone in the dipole's cell, with a search for lower electronic states, in our DFT code (576 atoms): 136 s on one H100.", "r²SCAN relaxation of carriers that the clean core traps, in the dipole's cell, with a search for lower electronic states, in our DFT code, 2 runs (576 atoms): 66 to 72 s each on one H100.", "HSE06 single point of carriers that the clean core traps, in the dipole's cell, with a search for lower electronic states, in our DFT code (576 atoms): 133 s on one H100.", "dielectric-dependent r²SCAN hybrid single point of the defect in the dipole's cell, with a search for lower electronic states, in our DFT code (576 atoms): 181 s on one H100.", "dielectric-dependent r²SCAN hybrid single point of the host alone in the dipole's cell, with a search for lower electronic states, in our DFT code (576 atoms): 178 s on one H100.", "r²SCAN relaxation of the host alone in the perfect supercell, with a search for lower electronic states, in our DFT code (576 atoms): 57 s on one H100.", "r²SCAN relaxation of the defect in the perfect supercell, with a search for lower electronic states, in our DFT code, 3 runs (576 atoms): 58 to 69 s each on one H100.", "HSE06 single point of the defect in the perfect supercell, with a search for lower electronic states, in our DFT code (576 atoms): 144 s on one H100.", "HSE06 single point of the host alone in the perfect supercell, with a search for lower electronic states, in our DFT code (576 atoms): 136 s on one H100.", "dielectric-dependent r²SCAN hybrid single point of the defect in the perfect supercell, with a search for lower electronic states, in our DFT code (576 atoms): 172 s on one H100.", "dielectric-dependent r²SCAN hybrid single point of the host alone in the perfect supercell, with a search for lower electronic states, in our DFT code (576 atoms): 161 s on one H100."]}